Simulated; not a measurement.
{"formula": "AgPb2NpO8", "space_group": "C2/m", "property": "relaxed structure and formation energy", "method": {"name": "r²SCAN", "program": "dft", "known_error": "On compounds of Pa to Cm in our tests, with or without rVV10, it missed over 50 measured formation enthalpies by 0.07 to 0.08 eV per atom and 147 volumes by 2.2% on average."}, "notes": ["A learned potential took the relaxation's first steps, and DFT finished it. No distortion of lower symmetry was looked for, except any that an order of spins or orbitals brings, so the crystal may be unstable against one.", "The values with spin–orbit coupling rest on a further run, with no atom moved and the spins started along c. All the others leave it out. With Pa to Cm we haven't tested the coupling's effect on the formation energy against measurement, and it can differ much between functionals and between programs.", "The hull is built from a list of measured and predicted phases of these elements, in the same method. Most of those were relaxed by a learned potential and then loosely by DFT, which in a few left the potential's cell as it was.", "In our tests the cohesive energies of 22 transition metals missed by 0.4 eV per atom on average, and a compound carries its elements' errors in proportion.", "In our tests the cohesive energies of Th to Cm missed by up to 1 eV per atom.", "Without spin–orbit coupling, which lowers free atoms of Tl, Pb, Bi and Po, the cohesive energy is too high.", "A label such as O1 counts that element's sites, in the structure's order.", "The formation energy is relative to fcc Ag, fcc Pb, α-Np and O₂ molecules.", "Our list of phases has no other structure of this formula, so none was compared.", "A partly filled 5f shell has several states in r²SCAN, and a calculation can end in one that is up to 0.1 eV per atom above the lowest, with another gap and another ranking of the magnetic orders.", "The moments on neptunium are the spins alone, without the orbital moment, which opposes the spin and is usually as large or larger. The real moments on neptunium, and their order, may be quite different, or they may vanish.", "Neptunium has no stable isotope, so this crystal is radioactive.", "Without a U, r²SCAN can turn an insulating oxide or halide with moments into a metal.", "r²SCAN can give a metal moments that are too large, or that the real one lacks, and can choose the wrong order."], "caution": "Some of these results are doubtful; see the notes after them.", "structure": {"cell": {"a": 7.282, "b": 7.084, "c": 6.715, "beta": 95.1}, "sites": [["Ag", "2a", 0, 0, 0], ["Pb", "4i", 0.4761, 0, 0.2439], ["Np", "2c", 0, 0, 0.5], ["O", "4g", 0, 0.3024, 0], ["O", "4h", 0, 0.3074, 0.5], ["O", "4i", 0.177, 0, 0.2582], ["O", "4i", 0.2045, 0, 0.692]], "relaxed_in": "r²SCAN", "before_relaxation": {"source": "a calculated one from the Alexandria database", "space_group": "C2/m", "cell": {"a": 7.524, "b": 7.146, "c": 6.894, "beta": 94.94}, "sites": [["Ag", "2a", 0, 0, 0], ["Pb", "4i", 0.4664, 0, 0.2423], ["Np", "2c", 0, 0, 0.5], ["O", "4g", 0, 0.3, 0], ["O", "4h", 0, 0.3032, 0.5], ["O", "4i", 0.1652, 0, 0.2632], ["O", "4i", 0.2, 0, 0.6807]]}}, "values": {"formation_energy_eV_per_atom": -1.468, "energy_above_hull_meV_per_atom": 58, "cohesive_energy_eV_per_atom": 4.43, "band_gap_eV": 0.0, "states_at_fermi_level_per_eV_per_atom": 0.1, "unenhanced_sommerfeld_coefficient_mJ_per_K2_per_mol_of_atoms": 0.23, "density_g_per_cm3": 8.54, "volume_Å3_per_atom": 14.38, "magnetic_order": "antiferromagnetic", "kind_of_order_is_decided_in_this_method": false, "net_moment_μB_per_formula_unit": 0.0, "formation_energy_with_spin_orbit_eV_per_atom": -1.447, "band_gap_with_spin_orbit_eV": 0.0, "states_at_fermi_level_with_spin_orbit_per_eV_per_atom": 0.1, "dimensions_of_bonding": 3, "is_polar": false, "nearest_neighbours_Å": {"Np–O": 1.88, "Ag–O": 2.07, "Pb–O": 2.17}, "neighbours": {"Ag": "6 O (2 at 2.07, 2 at 2.14 and 2 at 2.65 Å) [AgO₆ octahedron, uneven bonds, angles 72 to 108°]", "Pb": "6 O (2 at 2.17, 3 at 2.19 and 1 at 2.33 Å) [PbO₆ octahedron, angles 77 to 101°]", "Np": "6 O (2 at 1.88, 2 at 2.16 and 2 at 2.18 Å, the nearest two 180° apart) [NpO₆ octahedron, uneven bonds]", "O1": "1 Ag at 2.14 Å and 2 Pb at 2.17 Å", "O2": "1 Np at 2.18 Å and 2 Pb at 2.19 Å", "O3": "1 Ag at 2.07 Å, 1 Np at 2.16 Å and 1 Pb at 2.19 Å", "O4": "1 Np at 1.88 Å, 1 Pb at 2.33 Å and 1 Ag at 2.65 Å"}, "shortest_distances_of_other_pairs_Å": {"Pb–Pb": 3.32, "Ag–Np": 3.36, "Ag–Pb": 3.7, "Pb–Np": 3.93}, "lowest_mixture_of_other_formulas": [{"formula": "PbNpO4", "space_group": "Pbcm", "share_of_atoms": 0.5, "formation_energy_eV_per_atom": -2.509, "structure_is_by_analogy": true}, {"formula": "Ag5Pb2O6", "space_group": "P-31m", "share_of_atoms": 0.217, "formation_energy_eV_per_atom": -0.571, "structure_is_from": "the Materials Project"}, {"formula": "PbO2", "space_group": "P4_2/mnm", "share_of_atoms": 0.15, "formation_energy_eV_per_atom": -0.964, "structure_is_from": "the Materials Project"}, {"formula": "O2", "space_group": "C2/m", "share_of_atoms": 0.133, "formation_energy_eV_per_atom": -0.028, "structure_is_from": "the Materials Project"}], "energy_above_that_mixture_meV_per_atom": 58}, "notes_on_the_results": {"notes": ["The states at the Fermi level are averaged over about 0.1 eV. Its bands overlap so little that this average may be what gives it most of them, so they and the Sommerfeld coefficient are only rough.", "Through its 6 O, Ag shares edges with 2 Np, and corners with 8 Pb. Through its 6 O, Pb shares edges with 2 Pb, and corners with 4 Ag and 4 Np. Through its 6 O, Np shares edges with 2 Ag, and corners with 8 Pb.", "The magnetic order is undecided, since the lowest states are too close to rank with confidence.", "It has no gap, as the valence and conduction bands overlap, by at least 0.20 eV. r²SCAN puts the filled 5f levels of neptunium too high and the empty ones too low, which can close a gap.", "With spin–orbit coupling it has no gap, as the valence and conduction bands overlap by at least 0.14 eV. Without it there is none, as they overlap by at least 0.20 eV. The two overlaps come from different k-points, so a change in them needn't all be the coupling's."]}, "run_times": {"relaxation_and_ground_state": ["The learned potential PET-OMat, first guess at the structure, which DFT may not use (12 atoms): 7 s on 4 vCPUs (Intel Xeon).", "r²SCAN single point, 2 runs (12 atoms): 28 s (192 k-points, light settings) and 35 s (60 k-points, spin-polarised) on 4 vCPUs (Intel Xeon).", "r²SCAN single point, 17 runs (spin-polarised): from 19 s (24 atoms, 96 k-points, light settings) to 5.7 min (24 atoms, 288 k-points) on 16 vCPUs (Intel Xeon), summing to 19 min.", "r²SCAN relaxation, 2 runs (spin-polarised): 5.0 min (12 atoms, 240 k-points, 12 steps) and 31 min (24 atoms, 288 k-points, 6 steps) on 16 vCPUs (Intel Xeon).", "r²SCAN single point with band energies, 3 runs (24 atoms, 288 k-points, spin-polarised): from 6.8 min (bands at 34 k-points) to 9.2 min (bands at 67 k-points) on 16 vCPUs (Intel Xeon), summing to 24 min.", "r²SCAN single point with density of states (24 atoms, 64 k-points, 512-point k-mesh for the density of states, spin-polarised): 3.2 min on 16 vCPUs (Intel Xeon).", "r²SCAN+SOC single point with density of states (24 atoms, 64 k-points, 512-point k-mesh for the density of states): 26 min on 16 vCPUs (Intel Xeon).", "r²SCAN+SOC single point with band energies (24 atoms, 64 k-points, bands at 15 k-points): 10 min on 16 vCPUs (Intel Xeon).", "Together these used 32 vCPU-hours."]}}